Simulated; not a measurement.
{"formula": "Cu2O(SeO4)", "space_group": "C2/c", "property": "relaxed structure and formation energy", "method": {"name": "r²SCAN", "program": "dft", "known_error": "On oxides and halides in our tests, it missed measured formation enthalpies by 0.07 eV per atom and volumes by 1% on average. Its competing phases and elements may have used any of our builds. Put on one zero, their energies agreed within 0.13 meV per atom in nine of ten, but about one magnetic run in fifty ended in another state."}, "notes": ["A learned potential took the relaxation's first steps, and DFT finished it. No distortion of lower symmetry was looked for, except any that an order of spins or orbitals brings, so the crystal may be unstable against one.", "The hull is built from a list of measured and predicted phases of these elements, in the same method. Most of those were relaxed by a learned potential and then loosely by DFT, which in a few left the potential's cell as it was.", "In our tests the cohesive energies of 22 transition metals missed by 0.4 eV per atom on average, and a compound carries its elements' errors in proportion.", "A label such as Cu1 counts that element's sites, in the structure's order.", "The formation energy is relative to fcc Cu, trigonal Se and O₂ molecules.", "r²SCAN can choose the wrong magnetic order, or give one to a crystal that really has none."], "caution": "Some of these results are doubtful; see the notes after them.", "structure": {"cell": {"a": 8.9, "b": 7.398, "c": 7.269, "beta": 127.71}, "sites": [["Cu", "4a", 0, 0, 0], ["Cu", "4c", 0.25, 0.25, 0], ["Se", "4e", 0, 0.3659, 0.25], ["O", "4e", 0, 0.8682, 0.25], ["O", "8f", 0.0737, 0.2372, 0.1338], ["O", "8f", 0.1853, 0.489, 0.4434]], "relaxed_in": "r²SCAN", "before_relaxation": {"source": "a calculated one from the Alexandria database", "space_group": "C2/c", "cell": {"a": 9.009, "b": 7.502, "c": 7.308, "beta": 126.68}, "sites": [["Cu", "4a", 0, 0, 0], ["Cu", "4c", 0.25, 0.25, 0], ["Se", "4e", 0, 0.3653, 0.25], ["O", "4e", 0, 0.8753, 0.25], ["O", "8f", 0.0749, 0.234, 0.1298], ["O", "8f", 0.1857, 0.4894, 0.4372]]}}, "values": {"formation_energy_eV_per_atom": -0.64, "energy_above_hull_meV_per_atom": 72, "cohesive_energy_eV_per_atom": 3.71, "band_gap_eV": 0.92, "gap_is_direct": false, "least_direct_gap_eV": 1.05, "density_g_per_cm3": 5.02, "volume_Å3_per_atom": 11.83, "magnetic_order": "antiferromagnetic", "kind_of_order_is_decided_in_this_method": true, "net_moment_μB_per_formula_unit": 0.0, "dimensions_of_bonding": 3, "is_polar": false, "nearest_neighbours_Å": {"Se–O": 1.64, "Cu–O": 1.92}, "neighbours": {"Cu1": "6 O (2 at 1.92, 2 at 2.06 and 2 at 2.57 Å)", "Cu2": "6 O (2 at 1.99, 2 at 2.02 and 2 at 2.30 Å) [CuO₆ octahedron, uneven bonds, angles 73 to 107°]", "Se": "4 O (2 at 1.64 and 2 at 1.65 Å) [SeO₄ tetrahedron, angles 105 to 113°]", "O1": "4 Cu (2 at 2.02 and 2 at 2.06 Å)", "O2": "1 Se at 1.65 Å and 2 Cu at 1.92 and 2.30 Å", "O3": "1 Se at 1.64 Å and 2 Cu at 1.99 and 2.57 Å"}, "shortest_distances_of_other_pairs_Å": {"Cu–Cu": 2.89}, "lowest_mixture_of_other_formulas": [{"formula": "CuSeO4", "space_group": "Pnma", "share_of_atoms": 0.75, "formation_energy_eV_per_atom": -0.693, "structure_is_from": "the Materials Project"}, {"formula": "CuO", "space_group": "C2/c", "share_of_atoms": 0.25, "formation_energy_eV_per_atom": -0.771, "structure_is_from": "the Materials Project"}], "energy_above_that_mixture_meV_per_atom": 72}, "notes_on_the_results": {"notes": ["Through its 6 O, each Cu shares faces with 2 Cu, and corners with 4 Cu (Cu–O–Cu 114 to 129°) and 4 Se. Through its 4 O, Se shares corners with 8 Cu.", "Another structure of this formula, one built by analogy with a form of Cu₂SO₅, in space group C2/m, lies 55 meV per atom below the crystal. That structure has a formation energy of −0.695 eV per atom and 12.6 Å³ per atom, and is listed with 16 atoms in its primitive cell. On its own mesh of k-points, that structure's gap is 1.1 eV in r²SCAN (a full calculation may find another magnetic order, and a gap that differs by about 1 eV).", "The band gap is indirect, from Γ to the zone-boundary point k = (0, 0, 0.5). The least direct gap lies at the zone-boundary point k = (0, 0, 0.5). Here k is in the reciprocal axes of the conventional cell.", "Without a U, the gap in r²SCAN of a compound with moments on an open d shell can be several times too narrow."]}, "run_times": {"relaxation_and_ground_state": ["The learned potential PET-MAD, first guess at the structure, which DFT may not use (16 atoms): 13 s on 4 vCPUs (AMD EPYC).", "r²SCAN single point, 5 runs (16 atoms): from 11 s (60 k-points, spin-polarised) to 18 s (72 k-points, spin-polarised, light settings) on 4 vCPUs (AMD EPYC), summing to 73 s.", "r²SCAN single point, 15 runs (spin-polarised): from 8 s (16 atoms, 75 k-points, light settings) to 19 s (16 atoms, 200 k-points) on 16 vCPUs (AMD EPYC), summing to 3.2 min.", "r²SCAN relaxation, 2 runs (16 atoms, spin-polarised): 12 s (100 k-points, 5 steps) and 38 s (200 k-points, 6 steps) on 16 vCPUs (AMD EPYC).", "r²SCAN single point with band energies, 2 runs (16 atoms, 200 k-points, spin-polarised): 21 s (bands at 14 k-points) and 43 s (bands at 292 k-points) on 16 vCPUs (AMD EPYC).", "Together these used 88 vCPU-minutes."]}}